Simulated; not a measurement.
{"formula": "Cu6PS5Br", "space_group": "R3c", "property": "electric field gradients and quadrupole couplings", "method": {"name": "r²SCAN", "program": "dft", "known_error": "In our tests on 74 crystals, 83 quadrupole couplings of various elements lay typically 10% from the measured ones, and within 25% four times in five, though small ones can be far off."}, "notes": ["The gradients are for atoms at rest. Vzz is the tensor's principal value of largest size. A coupling is the size of eQVzz/h, for the isotope's tabulated quadrupole moment Q (Stone, IAEA, INDC(NDS)-0833, 2021). A site's number counts its element's sites in the structure's order.", "The remaining notes are on the crystal's structure and ground state.", "A measured crystal that otherwise matches it is reported with a distortion to a lower symmetry, which the calculated one lacks.", "r²SCAN binds monovalent Cu in halides too weakly against divalent Cu and the metal, by 0.3 to 0.5 eV for each Cu atom in our tests against measurement. So it makes the real CuCl, CuBr and CuI unstable, and halides with less Cu too stable.", "r²SCAN puts Cu's and Ag's filled d levels too high, so such a compound's gap is typically 0.6 to 1.1 eV too narrow, and can close."], "values": {"sites": {"Cu1": {"Vzz_1e21_V_per_m2": -1.07, "asymmetry": 0.53, "Vzz_axis": "towards a neighbouring S", "isotope": "63Cu", "quadrupole_coupling_size_MHz": 5.7, "highest_NQR_line_MHz": 2.98}, "Cu2": {"Vzz_1e21_V_per_m2": 5.81, "asymmetry": 0.02, "Vzz_axis": "at 88° to its shortest bond (to S)", "isotope": "63Cu", "quadrupole_coupling_size_MHz": 30.9, "highest_NQR_line_MHz": 15.4}, "P": {"Vzz_1e21_V_per_m2": -0.154, "asymmetry": 0.0}, "S1": {"Vzz_1e21_V_per_m2": 16.2, "asymmetry": 0.0, "isotope": "33S", "quadrupole_coupling_size_MHz": 27.2, "highest_NQR_line_MHz": 13.6}, "S2": {"Vzz_1e21_V_per_m2": -1.14, "asymmetry": 0.0, "isotope": "33S", "quadrupole_coupling_size_MHz": 1.92, "highest_NQR_line_MHz": 0.959}, "S3": {"Vzz_1e21_V_per_m2": 15.8, "asymmetry": 0.22, "isotope": "33S", "quadrupole_coupling_size_MHz": 26.5, "highest_NQR_line_MHz": 13.3}, "Br": {"Vzz_1e21_V_per_m2": -14.8, "asymmetry": 0.0, "isotope": "79Br", "quadrupole_coupling_size_MHz": 111, "highest_NQR_line_MHz": 55.3}}}, "structure": {"cell": {"a": 6.803, "c": 33.612}, "sites": [["Cu", "18b", 0.0166, 0.3955, 0], ["Cu", "18b", 0.1651, 0.3654, 0.0743], ["P", "6a", 0, 0, 0.2458], ["S", "6a", 0, 0, 0.1843], ["S", "6a", 0, 0, 0.3666], ["S", "18b", 0.0054, 0.4864, 0.9337], ["Br", "6a", 0, 0, 0.4956]], "relaxed_in": "r²SCAN", "starting_structure": "a measured one from the Crystallography Open Database"}, "ground_state": {"method": "r²SCAN", "program": "dft", "energy_above_hull_meV_per_atom": 13, "magnetic_order": "none"}, "notes_on_the_results": {"notes": ["By Löwdin's projections, Cu1's d orbitals hold 9.83 electrons, and dxy + dx²−y² − (dxz + dyz)/2 − dz² is +0.02, with z along the axis of Vzz; Cu2's d orbitals hold 9.81 electrons, and dxy + dx²−y² − (dxz + dyz)/2 − dz² is −0.07, with z along the axis of Vzz. These counts move charge from anions to cations, so they compare only between sites with like neighbours, and to about 0.03 electron. A positive imbalance makes Vzz more positive, but uneven p orbitals, which aren't counted, often outweigh it.", "The remaining notes are on the crystal's structure and ground state.", "The crystal's relaxation began in space group Cc with 26 atoms in the primitive cell, and ended within 0.03 Å of the higher symmetry of space group R3c."]}, "run_times": {"this_property": ["r²SCAN single point with electric field gradients (26 atoms, 98 k-points): 32 s on 16 vCPUs (AMD EPYC).", "r²SCAN single point (26 atoms, 98 k-points): 80 s on 16 vCPUs (Intel Xeon).", "Together these used 30 vCPU-minutes."]}}